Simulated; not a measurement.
{"formula": "NbFeGe", "space_group": "Amm2", "property": "magnetic ground state among collinear orders", "method": {"name": "r²SCAN", "program": "dft", "known_error": "On metals of V to Ni other than oxides and halides in our tests, it told rightly whether a magnet has a net moment or is an antiferromagnet in 82 of 96, made strong magnets' net moments 14% too large on average, and gave moments to 13 of 22 that have no magnetic order. Its competing phases and elements may have used one too. Put on one zero, their energies agreed within 0.13 meV per atom in nine of ten, but about one magnetic run in fifty ended in another state."}, "notes": ["The moments are spins alone, and a site's is that within a sphere whose radius is about 0.4 of its atom's shortest bond.", "A label such as Nb1 counts that element's sites, in the structure's order.", "r²SCAN puts the magnetic metals Cr, Fe and Co too low in energy beside many of their compounds, so one that has been made can seem unstable, most of all where that element is among its competing phases.", "r²SCAN can give a metal moments that are too large, or that the real one lacks, and can choose the wrong order."], "caution": "Some of these results are doubtful; see the notes after them.", "values": {"magnetic_order": "antiferromagnetic", "kind_of_order_is_decided_in_this_method": true, "net_moment_μB_per_formula_unit": 0.0, "site_moments_μB": {"Nb1": [0.04, -0.04], "Fe1": [2.41, -2.41], "Fe2": [2.47, -2.47], "Ge1": [0.04, -0.04]}, "list_of_orders": [{"order": "the ground state's order (spins opposed in none of the Fe1–Fe2 pairs at 2.85 Å, none of the Fe1–Fe1 pairs at 3.55 Å and all of the Fe2–Fe2 pairs at 4.27 Å)", "energy_meV_per_magnetic_atom": -158}, {"order": "spins opposed in all of the Fe1–Fe2 pairs at 2.85 Å, none of the Fe1–Fe1 pairs at 3.55 Å and all of the Fe2–Fe2 pairs at 4.27 Å", "energy_meV_per_magnetic_atom": -139}, {"order": "spins opposed in half of the Fe1–Fe2 pairs at 2.85 Å, none of the Fe1–Fe1 pairs at 3.55 Å and all of the Fe2–Fe2 pairs at 4.27 Å", "energy_meV_per_magnetic_atom": -134}, {"order": "parallel spins", "energy_meV_per_magnetic_atom": 0}]}, "structure": {"cell": {"a": 3.553, "b": 11.305, "c": 6.566}, "sites": [["Nb", "2a", 0, 0, 0], ["Nb", "4d", 0, 0.204, 0.3844], ["Fe", "2b", 0.5, 0, 0.3408], ["Fe", "4e", 0.5, 0.129, 0.714], ["Ge", "2a", 0, 0, 0.5929], ["Ge", "4e", 0.5, 0.1654, 0.0888]], "relaxed_in": "r²SCAN", "starting_structure": "a calculated one from the Materials Project"}, "ground_state": {"method": "r²SCAN", "program": "dft", "energy_above_hull_meV_per_atom": 19}, "notes_on_the_results": {"notes": ["By their coarse meshes of k-points, the list's energies can be several meV off.", "The crystal's structure is within 0.1 Å of space group P-62m.", "The crystal's relaxation began in space group Ima2 with 18 atoms in the primitive cell, and ended within 0.03 Å of the higher symmetry of space group Amm2.", "The crystal lies 19 meV per atom above another structure of this formula, one from our own calculations in space group P4/nmm.", "Spins are parallel out to 3.55 Å, and opposed in all of the Fe2–Fe2 pairs at 4.27 Å and in all of the Fe1–Fe2 pairs at 4.28 Å. The spins form (010) layers 1.5 to 2.7 Å apart, three up and three down.", "This is the lowest state found from 33 collinear starts. The list's distances and energies, per Fe, are from rougher runs with fewer k-points, on one structure close to the final one. With the two compared states relaxed and with the full k-points, this state lies 141 meV per Fe below parallel spins. The list leaves out further states, from −132 up."]}}